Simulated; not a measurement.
{"material": "amorphous SiO₂/largely crystalline HfO₂ with an oxide layer of Ga", "family": "dipole layers between amorphous silica and largely crystalline hafnia", "design": {"dopant": "Ga", "codopant": null, "share": 50}, "added_cations_1e14_per_cm2": {"Ga": 7.26}, "method": "Learned potentials made this structure. NEP89 quenched the two films, and PET-MAD relaxed them, and then, with every mass set to 25 u, melted the middle of the stack at 5000 K, held it at 3200 K for 4.5 ps, cooled it to 1400 K in 9 ps and then to 100 K, and relaxed it. r²SCAN at 500 eV (PAW, Γ point, dipole correction) then relaxed it for up to 12 steps, towards 0.12 eV/Å. Atoms tagged 0 stayed where the potentials put them, and those tagged 2 moved as one body. The undoped stacks' and crystalline oxides' values were calculated beforehand in the DFT code, with the same PAW files. A threshold shift is the vacuum step of a blank, which is the same stack with a layer of HfO₂, less this stack's.", "check_against_measurements": "This method missed its check: for six elements, differences between mean shifts were 0.32 V off, where 0.25 was allowed and predicting no change gives 0.44. That supports a large change's direction, and not its size. The other quantities are unchecked. No measured shift was compared for Ga.", "limits": "There is no silicon channel, gate metal or fixed charge, and the layer was put at the interface by hand. The potentials have no explicit long-range electrostatics. PET-MAD's energies favour large dipoles more than r²SCAN's do, so it probably exaggerates differences between layers. The slab's free faces can set its gap. The melt's height is fixed by an assumed volume for each oxide, which the added thickness mostly repeats.", "note": "This is one small glass. Its step scatters from glass to glass by 0.6 to 1.2 V, depending on the layer, so only the mean of many is a prediction. A state's shares are as the DFT code divides it among the atoms, and another division would give other shares.", "zero_of_the_shifts": "The blank only adds HfO₂ to HfO₂, which should shift nothing, yet its vacuum step lies 0.26 ± 0.05 V from that of the stack with no layer, for an unknown cause. So the zero of these shifts is unsure by about that much, and those from the blank were mostly more negative than the measured ones.", "threshold_shift_of_all_cells_V": {"mean": 0.137, "standard_error": 0.067, "cells": 128, "mean_from_the_stack_with_no_layer": 0.402}, "r2SCAN": {"vacuum_step_hafnia_less_silica_eV": -2.22, "slab_gap_eV": 4.003, "highest_filled_state_shares": {"O": 0.94, "Si": 0.01, "Hf": 0.01, "Ga": 0.04}, "lowest_empty_state_shares": {"O": 0.42, "Si": 0.0, "Hf": 0.56, "Ga": 0.02}, "threshold_shift_V": 0.576, "largest_force_left_eV_per_angstrom": 0.103, "dopants": {"Ga": {"effective_coordination_number": 4.03, "oxygen_bond_angstrom": 1.853, "share_of_its_oxygens_on_Si": 0.25, "share_of_its_oxygens_on_Hf": 0.75}}, "Si_O_Si_bridges": 44, "oxygens_on_one_Si": 8, "O_O_bonds": 0}, "structure_from_the_learned_potentials": {"cell_angstrom": [10.5, 10.5, 29.0], "elements": "O O O O O O Si Si Si O O O Si O Si Si Si Si O O O O O Si O O O Si O O Si O O O Si O O O Si O O Si O O O O O Si Si O Si O O O O O Si O O Si O Si O Si Si Si O O Si O O O O Hf Hf O Hf Hf O O Hf O O O Hf O O O O O O O Hf O Hf O O O O O Hf Hf O O O Hf Hf Hf O Hf O Hf O O O Hf O Hf O O O O O Hf O O O O O Hf O O Hf O Hf O O O Hf O O Hf Hf O O O Ga Ga O Ga Ga O Ga Ga O O O O O Ga Ga O O O", "tags": "11001100000011010001100001110101101101101100000100001011100001010101011112222112122221212122212121222122211211112112121221211112221211111111221211111111111111111111", "positions_angstrom": [[9.427, 7.785, 11.923], [3.261, 5.35, 10.719], [2.245, 6.961, 6.156], [9.739, 0.756, 5.369], [1.534, 1.157, 11.412], [5.82, 0.116, 10.817], [4.377, 3.445, 6.937], [8.325, 4.834, 6.718], [2.793, 5.748, 7.084], [3.972, 4.904, 6.305], [1.731, 2.239, 9.007], [9.006, 8.667, 5.697], [0.752, 0.845, 12.779], [1.636, 0.818, 14.176], [6.05, 4.673, 8.946], [6.878, 9.956, 11.85], [5.438, 9.182, 6.774], [8.047, 7.608, 6.494], [8.058, 1.578, 7.14], [3.425, 2.755, 11.077], [4.018, 7.892, 10.711], [2.16, 9.079, 7.907], [0.265, 2.458, 6.946], [9.608, 6.411, 8.728], [4.755, 3.789, 8.498], [7.071, 3.977, 9.985], [4.1, 6.902, 13.089], [9.732, 9.233, 11.306], [3.973, 8.956, 6.098], [7.744, 3.17, 12.423], [6.451, 1.424, 7.018], [7.273, 0.344, 13.133], [3.311, 4.403, 13.227], [10.213, 9.863, 7.576], [9.158, 6.214, 11.771], [10.042, 5.537, 12.945], [1.187, 9.284, 5.499], [5.564, 6.079, 9.567], [3.811, 4.177, 11.685], [9.506, 5.06, 7.83], [9.595, 5.885, 10.246], [4.149, 5.574, 14.01], [5.422, 9.258, 8.417], [1.712, 4.614, 7.556], [3.032, 2.526, 6.824], [6.487, 8.022, 6.367], [5.645, 2.652, 6.306], [4.02, 6.508, 9.861], [9.346, 2.083, 6.28], [3.34, 6.514, 8.397], [2.411, 8.58, 6.371], [6.914, 4.845, 7.564], [6.083, 8.586, 12.284], [8.411, 7.38, 8.103], [0.272, 9.357, 10.053], [5.671, 5.22, 14.379], [2.586, 1.65, 10.26], [0.404, 7.352, 8.5], [8.251, 6.157, 5.781], [1.647, 2.975, 7.578], [6.047, 0.08, 6.214], [4.473, 8.248, 12.268], [5.942, 1.275, 8.551], [6.981, 4.264, 11.593], [10.173, 9.781, 5.955], [5.154, 0.114, 9.363], [8.738, 3.546, 5.796], [3.588, 0.525, 9.64], [0.667, 8.96, 8.52], [5.396, 4.293, 11.838], [10.442, 9.982, 12.555], [10.16, 1.92, 13.376], [5.714, 4.204, 19.801], [2.069, 4.376, 22.098], [9.066, 4.37, 22.104], [0.317, 0.234, 21.807], [0.323, 6.959, 23.2], [7.2, 8.236, 19.537], [0.503, 9.843, 18.288], [7.32, 5.485, 21.82], [0.3, 2.269, 15.462], [7.32, 0.236, 21.814], [5.572, 5.816, 23.631], [0.302, 2.956, 21.616], [3.819, 1.706, 23.199], [7.809, 6.495, 18.752], [2.067, 0.566, 23.617], [9.104, 1.567, 19.597], [5.566, 3.004, 23.584], [2.11, 9.047, 20.056], [2.078, 8.259, 23.563], [3.836, 8.208, 21.611], [0.314, 1.708, 23.199], [0.447, 4.576, 18.076], [3.827, 6.961, 23.199], [10.342, 7.355, 18.381], [9.073, 8.256, 23.577], [7.304, 9.514, 18.006], [2.073, 5.819, 23.623], [2.061, 3.006, 23.566], [5.573, 9.621, 22.095], [9.322, 5.742, 17.649], [9.069, 0.561, 23.624], [3.822, 0.236, 21.805], [5.577, 8.258, 23.574], [7.452, 2.784, 19.463], [5.589, 0.282, 18.289], [5.572, 4.37, 22.107], [5.62, 7.991, 15.203], [3.952, 2.986, 19.392], [0.212, 4.196, 15.448], [4.055, 7.74, 16.323], [5.564, 0.561, 23.622], [9.026, 9.298, 19.933], [4.379, 9.141, 17.786], [7.316, 1.707, 23.206], [9.692, 9.744, 16.18], [9.068, 9.62, 22.097], [7.297, 1.462, 17.714], [9.076, 5.814, 23.628], [3.827, 2.957, 21.618], [0.334, 6.596, 16.073], [3.824, 5.483, 21.815], [9.129, 0.156, 17.981], [5.441, 3.105, 16.261], [3.87, 1.484, 18.05], [5.72, 1.688, 19.735], [9.06, 3.004, 23.582], [7.315, 2.954, 21.621], [2.071, 9.625, 22.091], [5.532, 6.281, 17.044], [0.319, 5.482, 21.814], [3.772, 8.095, 19.411], [10.355, 1.889, 17.403], [0.14, 2.978, 19.362], [9.093, 4.154, 19.959], [3.498, 4.338, 18.012], [5.462, 6.987, 19.682], [2.089, 4.914, 16.8], [5.527, 9.517, 19.963], [0.317, 8.207, 21.614], [7.325, 6.961, 23.206], [0.641, 8.565, 16.695], [7.326, 8.205, 21.616], [3.583, 9.461, 12.852], [3.246, 5.929, 15.376], [8.238, 1.824, 13.454], [3.925, 2.127, 16.221], [2.383, 8.85, 15.639], [0.318, 8.586, 19.699], [3.121, 10.174, 14.439], [4.309, 0.551, 15.446], [9.908, 5.676, 14.698], [7.188, 2.85, 16.381], [8.258, 9.797, 10.961], [7.62, 5.736, 11.93], [2.266, 2.961, 16.032], [7.726, 4.078, 17.755], [2.032, 3.333, 19.957], [6.531, 6.408, 15.449], [6.086, 5.574, 18.594], [8.523, 2.336, 15.241], [2.809, 7.03, 17.939], [8.342, 6.003, 15.751]]}, "structure_after_r2SCAN": {"cell_angstrom": [10.5, 10.5, 29.0], "elements": "O O O O O O Si Si Si O O O Si O Si Si Si Si O O O O O Si O O O Si O O Si O O O Si O O O Si O O Si O O O O O Si Si O Si O O O O O Si O O Si O Si O Si Si Si O O Si O O O O Hf Hf O Hf Hf O O Hf O O O Hf O O O O O O O Hf O Hf O O O O O Hf Hf O O O Hf Hf Hf O Hf O Hf O O O Hf O Hf O O O O O Hf O O O O O Hf O O Hf O Hf O O O Hf O O Hf Hf O O O Ga Ga O Ga Ga O Ga Ga O O O O O Ga Ga O O O", "tags": "11001100000011010001100001110101101101101100000100001011100001010101011112222112122221212122212121222122211211112112121221211112221211111111221211111111111111111111", "positions_angstrom": [[9.445, 7.752, 11.933], [3.292, 5.323, 10.708], [2.245, 6.961, 6.156], [9.739, 0.756, 5.369], [1.598, 1.07, 11.371], [5.838, 0.106, 10.809], [4.377, 3.445, 6.937], [8.325, 4.834, 6.718], [2.793, 5.748, 7.084], [3.972, 4.904, 6.305], [1.731, 2.239, 9.007], [9.006, 8.667, 5.697], [0.825, 0.77, 12.732], [1.705, 0.716, 14.137], [6.05, 4.673, 8.946], [6.91, 9.945, 11.821], [5.438, 9.182, 6.774], [8.047, 7.608, 6.494], [8.058, 1.578, 7.14], [3.449, 2.72, 11.037], [4.042, 7.866, 10.697], [2.16, 9.079, 7.907], [0.265, 2.458, 6.946], [9.608, 6.411, 8.728], [4.755, 3.789, 8.498], [7.102, 3.98, 9.963], [4.234, 6.843, 13.077], [9.748, 9.192, 11.297], [3.973, 8.956, 6.098], [7.828, 3.155, 12.393], [6.451, 1.424, 7.018], [7.333, 0.337, 13.094], [3.38, 4.345, 13.19], [10.213, 9.863, 7.576], [9.192, 6.18, 11.756], [10.13, 5.466, 12.86], [1.187, 9.284, 5.499], [5.579, 6.076, 9.571], [3.853, 4.131, 11.64], [9.506, 5.06, 7.83], [9.604, 5.868, 10.231], [4.282, 5.482, 13.948], [5.422, 9.258, 8.417], [1.712, 4.614, 7.556], [3.032, 2.526, 6.824], [6.487, 8.022, 6.367], [5.645, 2.652, 6.306], [4.032, 6.491, 9.847], [9.346, 2.083, 6.28], [3.34, 6.514, 8.397], [2.411, 8.58, 6.371], [6.914, 4.845, 7.564], [6.136, 8.568, 12.254], [8.411, 7.38, 8.103], [0.289, 9.343, 10.056], [5.798, 5.094, 14.306], [2.612, 1.621, 10.219], [0.404, 7.352, 8.5], [8.251, 6.157, 5.781], [1.647, 2.975, 7.578], [6.047, 0.08, 6.214], [4.539, 8.196, 12.234], [5.942, 1.275, 8.551], [7.029, 4.237, 11.572], [10.173, 9.781, 5.955], [5.17, 0.105, 9.354], [8.738, 3.546, 5.796], [3.603, 0.5, 9.602], [0.667, 8.96, 8.52], [5.439, 4.236, 11.796], [10.463, 9.937, 12.545], [10.272, 1.894, 13.293], [5.92, 3.99, 19.727], [2.272, 4.105, 22.022], [9.27, 4.099, 22.028], [0.521, -0.036, 21.73], [0.526, 6.688, 23.123], [7.395, 8.03, 19.458], [0.671, 9.672, 18.236], [7.524, 5.214, 21.743], [0.436, 2.157, 15.381], [7.524, -0.035, 21.737], [5.775, 5.545, 23.554], [0.505, 2.685, 21.539], [4.022, 1.436, 23.123], [8.021, 6.311, 18.67], [2.271, 0.296, 23.54], [9.302, 1.351, 19.512], [5.769, 2.733, 23.507], [2.307, 8.814, 19.978], [2.281, 7.988, 23.486], [4.04, 7.938, 21.534], [0.517, 1.437, 23.122], [0.633, 4.398, 18.01], [4.03, 6.691, 23.122], [10.552, 7.164, 18.295], [9.276, 7.986, 23.5], [7.498, 9.338, 17.947], [2.276, 5.549, 23.546], [2.264, 2.735, 23.489], [5.776, 9.35, 22.018], [9.52, 5.567, 17.543], [9.272, 0.29, 23.548], [4.025, -0.035, 21.728], [5.78, 7.987, 23.498], [7.651, 2.565, 19.389], [5.772, 0.09, 18.216], [5.775, 4.1, 22.03], [5.829, 7.871, 15.164], [4.148, 2.795, 19.311], [0.354, 4.084, 15.382], [4.252, 7.601, 16.24], [5.767, 0.29, 23.545], [9.218, 9.051, 19.871], [4.562, 8.959, 17.726], [7.52, 1.437, 23.13], [9.882, 9.573, 16.1], [9.271, 9.35, 22.02], [7.477, 1.286, 17.623], [9.279, 5.543, 23.552], [4.03, 2.686, 21.541], [0.504, 6.464, 15.988], [4.028, 5.212, 21.738], [9.314, -0.027, 17.88], [5.6, 2.948, 16.259], [4.038, 1.3, 17.988], [5.917, 1.468, 19.661], [9.263, 2.734, 23.505], [7.518, 2.683, 21.544], [2.274, 9.354, 22.014], [5.737, 6.117, 16.967], [0.522, 5.211, 21.737], [3.985, 7.87, 19.335], [10.52, 1.726, 17.315], [0.339, 2.778, 19.266], [9.29, 3.916, 19.893], [3.691, 4.154, 17.952], [5.666, 6.759, 19.587], [2.282, 4.779, 16.76], [5.722, 9.29, 19.888], [0.52, 7.936, 21.537], [7.528, 6.69, 23.129], [0.83, 8.403, 16.629], [7.53, 7.935, 21.539], [3.62, 9.386, 12.808], [3.412, 5.81, 15.333], [8.348, 1.79, 13.382], [4.07, 1.994, 16.173], [2.56, 8.714, 15.582], [0.514, 8.378, 19.621], [3.213, 10.081, 14.402], [4.435, 0.423, 15.385], [10.072, 5.559, 14.612], [7.344, 2.703, 16.327], [8.285, 9.766, 10.934], [7.656, 5.708, 11.943], [2.415, 2.839, 15.983], [7.892, 3.918, 17.703], [2.227, 3.15, 19.888], [6.708, 6.259, 15.364], [6.308, 5.352, 18.489], [8.677, 2.222, 15.182], [3.006, 6.838, 17.857], [8.51, 5.844, 15.679]]}, "run_times": ["melt and quench of 2 cells with the learned potential PET-MAD, 64 runs (164 atoms): 2,658 to 6,344 s each on 4 vCPUs (AMD EPYC, Intel Xeon).", "r²SCAN relaxation, 128 runs (164 atoms): 89 to 1,094 s each on 16 vCPUs (AMD EPYC, Intel Xeon).", "HSE06 single point, 4 runs (164 atoms): 358 to 728 s each on 16 vCPUs (AMD EPYC, Intel Xeon)."]}